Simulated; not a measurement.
{"formula": "GeTa3(PO4)6", "space_group": "R3", "property": "piezoelectric response", "method": {"name": "PBEsol+U (U = 2.5 eV on Ta), from the Berry phases and stresses of strained cells, the Born charges and the vibrations at Γ, at 0 K, in its magnetic order", "program": "dft", "known_error": "In our tests of r²SCAN on three crystals like wurtzite, d₃₃ was 2 to 20% from the measured one, and a soft crystal's coefficients, or those whose electrons' and atoms' parts largely cancel, can be much further off; none of those tests was on a magnet or was in PBEsol+U."}, "notes": ["The coefficients are the independent ones of one domain, in Voigt's notation, with x along a and y in the plane of a and b. e is for a held strain, and d for a free crystal. Both change sign in the inverted crystal.", "The values leave out spin–orbit coupling.", "The remaining notes are on the crystal's structure and ground state.", "The magnetic orders were compared without spin–orbit coupling, which is strong on Ta, and can change which is lowest.", "r²SCAN can choose the wrong magnetic order, or give one to a crystal that really has none."], "caution": "Some of these results are doubtful; see the notes after them.", "values": {"largest_longitudinal_e_C_per_m2": 0.2, "largest_longitudinal_d_pC_per_N": 1.7, "largest_shear_d_pC_per_N": 3.6, "size_of_hydrostatic_d_pC_per_N": 0.3, "largest_longitudinal_g_mV_m_per_N": 18.3, "largest_thickness_coupling_k2_percent": 0.3, "largest_shear_thickness_coupling_k2_percent": 0.8, "largest_clamped_film_e31f_C_per_m2": 0.15, "largest_harvesting_figure_GPa": 0.27, "e_C_per_m2": {"e11": 0.02, "e14": 0.02, "e15": -0.2, "e22": -0.06, "e31": -0.02, "e33": -0.02}, "d_pC_per_N": {"d11": 0.4, "d14": 0.5, "d15": -3.5, "d22": -0.3, "d31": -0.1, "d33": -0.2}, "elastic_constants_GPa": {"C11": 143, "C12": 26.2, "C13": 48.7, "C33": 71.2, "C44": 56.8, "C14": -9.3, "C15": 5.1}}, "structure": {"cell": {"a": 8.588, "c": 21.866}, "sites": [["Ge", "3a", 0, 0, -0.0011], ["Ta", "3a", 0, 0, 0.2154], ["Ta", "3a", 0, 0, 0.4975], ["Ta", "3a", 0, 0, 0.712], ["P", "9b", 0.0097, 0.7293, 0.1015], ["P", "9b", 0.0154, 0.2994, 0.6067], ["O", "9b", -0.0057, 0.1881, 0.2636], ["O", "9b", 0.0286, 0.2033, 0.5491], ["O", "9b", 0.049, 0.8307, 0.76], ["O", "9b", 0.0605, 0.8574, 0.0473], ["O", "9b", 0.1646, 0.6918, 0.1106], ["O", "9b", 0.1595, 0.4557, 0.328], ["O", "9b", 0.1561, 0.6746, 0.8274], ["O", "9b", 0.1942, 0.4711, 0.6146]], "relaxed_in": "r²SCAN", "starting_structure": "a guess, made by putting other elements into another crystal's structure, and relaxing or resizing it with learned potentials"}, "ground_state": {"method": "r²SCAN", "program": "dft", "energy_above_hull_meV_per_atom": 7, "magnetic_order": "ferromagnetic"}, "notes_on_the_results": {"notes": ["In r²SCAN the gap is under 0.3 eV, so the crystal was relaxed again in PBEsol+U, with a U of 2.5 eV on Ta. These results are for that crystal, and the structure that is given is the one from which it began. The new cell is 0.9% larger, and its gap on the k-mesh is 0.79 eV. Part of any difference from a crystal whose values are in another functional is then the functional's.", "The longitudinal e is largest in size along (x, y, z) = (0.11, 0.84, 0.53), at −0.20 C/m². Of that, −0.01 comes from the electrons with the atoms held, and −0.19 from the atoms' shifts, to which the vibration at 933 cm⁻¹ (67% O and 33% P, by kinetic energy) gives −0.13.", "A plate's most nearly longitudinal thickness vibration has a coupling k² of up to 0.3%, with the plate's normal along (x, y, z) = (0.19, 0.82, 0.54). Along it, the static permittivity with the cell held is 10.3, and the stiffness against stretching is 150 GPa. A shear thickness vibration's k² is up to 0.8%, with the normal along (x, y, z) = (0.78, 0.62, 0.08). Its motion is along (x, y, z) = (−0.11, 0.19, 0.98), with an e of 0.20 C/m² in size and a stiffness at zero field of 56.6 GPa. The static permittivity along that normal is 10.7.", "In a film that its substrate holds in the plane, the transverse coefficient e₃₁,f, which is the charge on its faces for a stretch in the plane, is up to 0.15 C/m² in size, with the film's normal along (x, y, z) = (0.49, 0.49, 0.72). With that normal, e₃₁,f is +0.15 C/m² for a stretch along (x, y, z) = (0.70, 0.27, −0.66), against +0.02 for one across that. Of the +0.15, −0.01 comes from the electrons with the atoms held, and +0.16 from the atoms' shifts, to which the vibration at 933 cm⁻¹ (67% O and 33% P, by kinetic energy) gives +0.11. The harvesting figure e₃₁,f²/ε is up to 0.27 GPa, with the normal along (x, y, z) = (0.49, 0.49, 0.73), where the film's relative permittivity is 9.9.", "In size, the largest longitudinal d is 1.7 pC/N, along (x, y, z) = (0.28, 0.80, 0.54). The largest voltage coefficient g of a plate with electrodes on its faces, which is d over the free crystal's permittivity, both along its normal, is 18.3 mV m/N, along (x, y, z) = (0.27, 0.78, 0.56). The largest shear coefficient of any cut is 3.6 pC/N in size, with the field along (x, y, z) = (−0.71, −0.71, 0.02), and the shear in a plane that contains the field. The hydrostatic coefficient, which is the polarisation that an equal pressure on all sides gives, is 0.3 pC/N in size. For a field along the polar axis, in whichever sense gives the larger result, the least of the three principal strain coefficients is 0.1 pC/N. That is no further from zero than its error of 0.8 pC/N, so its sign isn't settled.", "The remaining notes are on the crystal's structure and ground state.", "Without a U, the gap in r²SCAN of a compound with moments on an open d shell can be several times too narrow."]}, "run_times": {"this_property": ["PBEsol+U single point, 2 runs (34 atoms, 3×3×3 k-mesh, spin-polarised): 32 to 41 s each on 4 vCPUs (Intel Xeon).", "PBEsol+U single point, 2 runs (34 atoms, spin-polarised): 31 s (98 k-points) and 50 s (128 k-points) on 16 vCPUs (Intel Xeon).", "PBEsol+U search for the lowest filling of the orbitals (34 atoms, 9 k-points, spin-polarised, light settings): 3.8 min on 4 vCPUs (Intel Xeon).", "PBEsol+U relaxation (34 atoms, 50 k-points, spin-polarised, 9 steps): 39 s on 16 vCPUs (Intel Xeon).", "PBEsol+U single point with band energies, 2 runs (34 atoms, 98 k-points, spin-polarised): 71 s (bands at 37 k-points) and 1.9 min (bands at 71 k-points) on 16 vCPUs (Intel Xeon).", "PBEsol+U DFPT Γ-point phonons, permittivity and Born charges with their ground state (34 atoms, 98 k-points, further k-points of its own for the field's response, spin-polarised): 24 min on 16 vCPUs (Intel Xeon).", "PBEsol+U single point with Berry-phase polarisation, 5 runs (34 atoms, 6×6×6 k-mesh, spin-polarised): 83 s to 5.0 min each on 16 vCPUs (Intel Xeon), summing to 18 min.", "Together these used 13 vCPU-hours."]}}